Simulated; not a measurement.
{"formula": "Nb6GeSb", "space_group": "Pm-3", "property": "optical response and colour of a metal", "method": {"name": "r²SCAN", "program": "dft", "known_error": "In our tests on 21 metals, its reflectance near 633 nm missed the measured one by 4 percentage points in the median, but by 19 to 28 in copper, TiN and AuAl₂, and in an earlier test by 38 in VN."}, "notes": ["The spectrum is that of independent particles, without local fields or spin–orbit coupling. The free electrons' damping isn't calculated, but taken as 0.1 eV. The transitions between bands are smeared by 0.1 eV, and their lifetimes, which would smooth peaks and dips, are left out.", "A reflectance is a flat surface's at normal incidence, and the colour is that of its mirror reflection in daylight. They and ε are means over polarisations. The film is free-standing and has that mean ε, and the sunlight is AM1.5G. The sphere is far smaller than the wavelength, and a value for a range is a mean over photon energy.", "The lowest plasmon is taken as the first energy at which ε₁ rises through zero with an ε₂ under 2, or under 5 if that zero is sharp. The strongest peak of energy loss can lie far higher. Over 8 eV ε₁ often grazes zero, so the plasmon can be many eV wide, and another zero could have counted. Its energy hasn't been tested against measurement."], "values": {"unscreened_plasma_energy_of_free_electrons_eV": 3.06, "lowest_plasmon_eV": 20.5, "interband_onset_eV": null, "reflectance_percent": {"450 nm": 55, "550 nm": 55, "633 nm": 57, "650 nm": 57}, "permittivity_at_633_nm": {"ε1": 3.0, "ε2": 27}, "interband_ε2": {"0.5 eV": 73, "0.75 eV": 57, "1 eV": 41, "1.25 eV": 43, "1.5 eV": 41, "2 eV": 26, "3 eV": 21, "5 eV": 9.6}, "colour_CIELAB": {"L*": 80, "a*": 0, "b*": 1, "C*": 1}, "sunlight_absorbed_by_an_opaque_piece_percent": 39, "daylight_through_a_10_nm_film_percent": 17, "absorption_of_a_small_sphere_in_water_um2_per_um3": {"400 to 700 nm": 10, "700 to 1350 nm": 3.7}, "mean_interband_ε2_from_800_to_2500_nm": 48}, "structure": {"cell": {"a": 5.217}, "sites": [["Nb", "6f", 0.2469, 0, 0.5], ["Ge", "1a", 0, 0, 0], ["Sb", "1b", 0.5, 0.5, 0.5]], "relaxed_in": "r²SCAN", "starting_structure": "a calculated one, made by putting other elements into a structure from the Materials Project or the Crystallography Open Database and relaxing it with the learned potential PET-OMat"}, "ground_state": {"method": "r²SCAN", "program": "dft", "energy_above_hull_meV_per_atom": 40, "magnetic_order": "none"}, "notes_on_the_results": {"notes": ["The mean ε₁ first rises through zero at 0.90 eV, but with an ε₂ of 47 that is too damped to count as a plasmon. The lowest zero that is sharp, or has little loss, is the plasmon at 20.50 eV.", "The mean ε₂ of the transitions between bands is already over 1 at 0.3 eV, the lowest energy that is looked at, so no onset is given. A clear window, in which it stays under 1 just above the plasmon, is looked for only where the plasmon lies under 5 eV.", "The absorption of a small sphere of it in water has no strong, clear peak between 0.5 and 5 eV, but rises to 56 μm² per μm³ by 5 eV. The sphere's plasmon needs ε₁ near −3.5 and a small ε₂."]}, "run_times": {"this_property": ["r²SCAN single point with independent-particle optics (8 atoms, 432 k-points, 128 bands, k·p interpolation between the k-points): 42 s on 4 vCPUs (AMD EPYC)."]}}